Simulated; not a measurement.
{"formula": "CuZr4S8", "space_group": "F-43m", "property": "orbital make-up of the electronic states", "method": {"name": "r²SCAN, with Löwdin's projections of the states", "program": "our DFT code", "known_error": "In our tests on 61 crystals, our DFT code and VASP agreed within 0.05 eV on a centre and 1 point on a share nine times in ten, but another choice of orbitals often changes a share by 10 to 60% of itself, and typically moves a centre by 0.1 eV, or by 0.3 for an early metal's d and 0.7 for a metal's p."}, "notes": ["Our DFT code projects the states on free atoms' orbitals, made orthogonal by Löwdin's method, and our own script averages over energy, so counts and shares are approximate.", "A shell's centre is the mean energy of the middle 80% of its filled states, over all its element's atoms, and its marks are the means around their 10% and 90% points. Its count includes its share of the bonds, so a formally empty shell has one too.", "Energies are from the Fermi level, and states are counted down to −12 eV, or −17 for Zr 4d and S 3p. A shell may have gaps between its marks, so its centre is a mean and needn't be a level. Weight in a distant band can pull a mark far out, and the centre too.", "Densities of states are of both spins, and are converged to about 5%, except beside narrow peaks and in dips. Those at the Fermi level are averaged over about 0.1 eV, so beside a steep edge they take in its tail.", "The rest of the states lies in shells that aren't named, such as most elements' outer s, or in no orbital, as between the atoms. Most metals' empty p shells aren't projected on, so their neighbours' counts and shares take in part of that weight."], "structure": {"cell": {"a": 10.42}, "sites": [["Cu", "4a", 0, 0, 0], ["Zr", "16e", 0.3772, 0.3772, 0.3772], ["S", "16e", 0.1273, 0.1273, 0.1273], ["S", "16e", 0.6221, 0.6221, 0.6221]], "relaxed_in": "r²SCAN", "starting_structure": "a calculated one from the Materials Project"}, "values": {"filled_shells": {"Cu 3d": {"electrons_per_atom": 9.7, "centre_eV": -2.48, "lower_mark_eV": -4.6, "upper_mark_eV": -1.5}, "Zr 4d": {"electrons_per_atom": 2.7, "centre_eV": null, "lower_mark_eV": null, "upper_mark_eV": -1.5}, "S 3p": {"electrons_per_atom": 4.6, "centre_eV": -3.99, "lower_mark_eV": -5.5, "upper_mark_eV": -2.3}}, "states_at_the_fermi_level_per_eV_per_atom": 0.28, "mean_states_per_eV_per_atom_in_ranges_from_the_fermi_level": {"−1.5 to 0 eV": 0.14, "−0.3 to 0 eV": 0.2, "0 to 0.3 eV": 0.47, "0 to 1.5 eV": 0.54}, "shares_at_the_fermi_level_percent": {"Zr 4d": 76, "S 3p": 16, "Cu 3d": 1, "the rest": 7}, "states_at_the_fermi_level_per_eV_per_atom_of_its_element": {"Cu 3d": 0.047, "Zr 4d": 0.69, "S 3p": 0.072}}, "ground_state": {"method": "r²SCAN", "program": "our DFT code", "energy_above_hull_meV_per_atom": 0, "magnetic_order": "none"}, "notes_on_the_results": {"notes": ["Part of Zr 4d lies far down, among the s bands, which pull its lower mark down to −11.0 eV, and can pull its centre too, which comes out at −4.52 eV, so neither is given as a value.", "Within 1.5 eV of the Fermi level the density of states, per eV and atom and averaged over about 0.1 eV, is highest (0.75) at the lower end of that range. Unaveraged, it is under 0.002, as in a gap or a very light band, from about −1.13 to −0.63 eV.", "The remaining notes are on the crystal's structure and ground state.", "The ground state's Fermi level lies about 0.6 eV above a gap of about 0.5 eV, with 1 electron between them for every 13 atoms."]}, "run_times": {"this_property": ["Our DFT code, r²SCAN single point with density of states (13 atoms, 6×6×6 k-mesh, 11×11×11 k-mesh for the density of states): 21 s on 16 vCPUs (AMD EPYC)."]}}